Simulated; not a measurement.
{"formula": "Ir3Ge2", "space_group": "Cmcm", "property": "Mössbauer parameters", "of": {"nucleus": "193Ir"}, "method": {"name": "r²SCAN", "program": "dft", "known_error": "These runs use's own PAW data, which differ from the ground state's."}, "notes": ["Spin–orbit coupling is left out, which can move the gradients at and beside Ir. In our tests it moved some heavy elements' by next to nothing, and Bi's in Bi₂Se₃ by over half.", "Where the asymmetry is near 1, the signs and Vzz's axis say little."], "values": {"sites": {"Ir1": {"isomer_shift_mm_per_s": -0.81, "quadrupole_splitting_mm_per_s": 2.12, "Vzz_1e21_V_per_m2": 12.1, "asymmetry": 0.94, "Vzz_axis": "along a"}, "Ir2": {"isomer_shift_mm_per_s": -1.27, "quadrupole_splitting_mm_per_s": -1.28, "Vzz_1e21_V_per_m2": -7.31, "asymmetry": 0.94, "Vzz_axis": "towards a neighbouring Ge"}}, "mean_isomer_shift_mm_per_s": -1.12}, "structure": {"cell": {"a": 3.032, "b": 12.616, "c": 7.791}, "sites": [["Ir", "4c", 0, 0.4633, 0.25], ["Ir", "8f", 0, 0.3442, 0.5642], ["Ge", "4a", 0, 0, 0], ["Ge", "4c", 0, 0.2689, 0.25]], "relaxed_in": "r²SCAN", "starting_structure": "a calculated one from the Alexandria database"}, "ground_state": {"method": "r²SCAN", "program": "dft", "energy_above_hull_meV_per_atom": 82, "magnetic_order": "none"}, "notes_on_the_results": {"notes": ["The parameters are for atoms at rest. Velocities are for the γ ray of 73 keV. The splitting has the sign of eQVzz, for the ground level's tabulated quadrupole moment Q of +751 mb (Stone, IAEA, INDC(NDS)-0833, 2021). A site's number counts its element's sites in the structure's order.", "By Löwdin's projections in the DFT code, Ir1's d orbitals hold 8.06 electrons, and dxy + dx²−y² − (dxz + dyz)/2 − dz² is −0.11, with z along the axis of Vzz; Ir2's d orbitals hold 8.07 electrons, and dxy + dx²−y² − (dxz + dyz)/2 − dz² is −0.08, with z along the axis of Vzz. These counts move charge from anions to cations, so they compare only between sites with like neighbours, and to about 0.03 electron. A positive imbalance makes Vzz more positive, but uneven p orbitals, which aren't counted, often outweigh it.", "The isomer shift is against Ir metal, from the density at the nucleus by a straight line that is fitted to the measured shifts of 7 sites. So few sites make the known error itself unsure, and five of them are complex ions, which we calculated in salts of our own choice."]}, "run_times": {"this_property": ["r²SCAN single point with electric field gradients (10 atoms, 2,916 k-points): 46 s on 16 vCPUs (Intel Xeon).", "r²SCAN single point with electric field gradients on a coarser k-mesh as a check (10 atoms, 1,176 k-points): 81 s on 4 vCPUs (Intel Xeon).", "r²SCAN single point (10 atoms, 640 k-points): 36 s on 4 vCPUs (AMD EPYC).", "Together these used 20 vCPU-minutes."]}}